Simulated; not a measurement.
{"material": "amorphous Ta₆₇Bi₁₇Si₁₆ oxide", "nominal_atomic_percent": {"Bi": 5.23, "O": 69.23, "Si": 4.92, "Ta": 20.62}, "how_its_cells_were_made": "The learned potential PET-MAD-S 1.6 cooled 6 melts of about 101 atoms (starting temperature 3900 to 4500 K) at 85 to 98 K/ps, with its pressure corrected to DFT's, to 45% of their starting temperature, and then to 300 K in a few ps. VASP, in r²SCAN+rVV10 without spin, then relaxed each glass's atoms and volume at 0 K. Springs kept the hot anions from pairing. So fast a quench leaves more disorder than a real glass has, and the composition may really crystallise or unmix.", "cell": "Number 4 of 6. One cell's values scatter about the glass's.", "atoms_in_the_cell": {"Bi": 5, "O": 70, "Si": 5, "Ta": 21}, "structure": {"method": "A learned potential's quench, last relaxed in r²SCAN+rVV10 by our DFT code.", "cubic_cell_side_angstrom": 11.427, "positions_angstrom": {"Bi": [[1.42, 1.48, 5.76], [5.09, 6.35, 0.91], [6.64, 7.74, 5.64], [2.67, 4.9, 4.11], [9.61, 10.35, 8.13]], "O": [[6.57, 1.22, 10.96], [5.3, 7.91, 2.25], [5.3, 3.58, 0.32], [4.1, 1.75, 1.46], [8.39, 6.05, 9.54], [6.97, 2.48, 1.9], [5.92, 3.94, 7.35], [7.91, 9.02, 10.23], [6.32, 10.84, 8.92], [4.01, 4.93, 2.31], [2.25, 9.68, 10.27], [4.24, 2.99, 9.16], [9.53, 1.95, 6.22], [6.4, 4.58, 3.26], [2.38, 11.21, 7.64], [1.25, 8.68, 1.09], [4.77, 10.35, 6.82], [2.39, 11.28, 1.93], [8.9, 11.38, 10.31], [4.57, 2.38, 3.8], [2.74, 0.95, 10.25], [2.67, 9.1, 5.92], [0.24, 9.79, 8.49], [9.64, 8.15, 8.25], [8.97, 4.27, 7.49], [8.89, 4.49, 4.88], [7.15, 9.23, 7.02], [1.49, 6.02, 0.04], [2.58, 3.57, 11.37], [0.05, 2.39, 0.65], [3.68, 7.47, 11.33], [4.91, 10.89, 3.08], [9.43, 0.77, 1.18], [2.47, 4.73, 8.21], [6.85, 4.0, 9.82], [9.12, 5.74, 2.78], [0.47, 3.87, 9.84], [5.63, 9.98, 0.3], [7.64, 2.23, 4.45], [9.07, 2.63, 10.66], [0.33, 7.97, 6.34], [1.98, 1.96, 3.67], [3.13, 2.53, 6.45], [1.15, 9.76, 3.67], [10.24, 9.82, 2.0], [3.92, 5.11, 5.85], [0.01, 0.59, 2.75], [7.0, 9.25, 3.87], [9.72, 3.05, 2.59], [8.74, 7.15, 0.61], [3.1, 0.1, 5.1], [0.01, 5.81, 8.15], [6.78, 6.47, 7.43], [11.28, 0.87, 9.25], [7.89, 4.59, 0.94], [11.13, 5.38, 5.48], [9.71, 10.78, 6.02], [10.43, 5.11, 0.51], [1.06, 4.1, 2.21], [1.88, 7.55, 8.99], [7.01, 0.31, 6.5], [2.48, 6.97, 4.02], [11.06, 7.74, 10.3], [7.71, 10.35, 1.41], [0.34, 11.14, 11.4], [11.18, 7.5, 3.77], [11.3, 2.9, 4.64], [8.69, 7.34, 5.38], [0.38, 3.39, 7.28], [8.71, 11.41, 3.59]], "Si": [[3.23, 10.52, 6.41], [9.08, 5.67, 1.15], [6.28, 10.54, 7.33], [0.88, 4.47, 8.41], [9.08, 10.94, 2.1]], "Ta": [[1.9, 7.82, 10.93], [9.9, 6.36, 4.43], [0.18, 7.72, 8.21], [7.36, 4.92, 8.18], [7.32, 2.98, 11.29], [1.35, 8.27, 4.72], [0.73, 4.34, 0.27], [5.22, 3.31, 2.33], [1.49, 11.15, 9.49], [0.1, 2.44, 2.72], [8.49, 0.62, 5.35], [10.3, 1.15, 10.93], [8.06, 3.6, 3.33], [0.67, 10.34, 1.8], [6.07, 9.62, 2.34], [3.83, 2.41, 10.85], [10.25, 3.73, 6.16], [3.5, 0.79, 3.08], [6.99, 10.74, 10.71], [9.12, 7.6, 10.18], [3.98, 3.9, 7.31]]}}, "density": {"method": "The volume that VASP's r²SCAN+rVV10 gave after the learned potential's quench.", "known_error": "It was 4% from the measured density (root mean square) in 45 oxide glasses and dense films.", "g_per_cm3": 6.79}, "thermal_conductivity": {"method": "Calculated by the harmonic theory of Allen and Feldman, in r²SCAN+rVV10 without spin, by our plane-wave PAW DFT code. That relaxed the cell's atoms again at its volume, to 0.003 eV/Å, and found its force constants by perturbation theory, at 500 eV and Γ. They were interpolated to 4×4×4 wavevectors, with the long-ranged forces of the Born charges. A mode's diffusivity sums its couplings to the others by the heat flux, and we gave that sum's delta function a Gaussian's standard deviation of 1.1 meV, which is four spacings of the lower half of the modes. The modes have Bose–Einstein statistics, and the structure is frozen at every temperature. Anharmonicity, the long free paths of sound waves, any electrons' heat and a film's interfaces are left out.", "known_error": "It usually reads low, and it failed its check on films. For about 55 bulk oxide glasses at room temperature, it gave a median 0.8 of the measured value, and 0.65 to 1.1 for eight in ten. About a quarter of those were measured as diffusivities, which we multiplied by our own heat capacities. For 19 oxide and nitride films the median was 0.8 too, but that range was 0.5 to 1.6, and it predicted the changes between one laboratory's films no better than assuming none. In–Zn and In–Ga–Zn oxides read 0.45 to 0.75, and no oxide of Hf or Zr could be checked. Other temperatures are nearly unchecked, and the cold values can be much lower still, as Si₃N₄'s was at 100 K.", "at_300_k_w_per_m_k": 0.588, "along_x_y_and_z_at_300_k_w_per_m_k": [0.576, 0.585, 0.604], "by_temperature_w_per_m_k": {"100 K": 0.315, "150 K": 0.417, "200 K": 0.491, "250 K": 0.546, "300 K": 0.588, "400 K": 0.646, "500 K": 0.68, "600 K": 0.702}}, "dielectric_response": {"method": "Perturbation theory in r²SCAN+rVV10 by our DFT code, on a shifted 2×2×2 mesh, with the ions' part from the harmonic modes at Γ. One soft mode can dominate that part in a cell.", "known_error": "These weren't themselves checked against measurements. In 356 oxide cells both constants were a median 2% above those of a method in VASP, whose static constant erred by about 25% against measured oxides. That one was 1.6 to 1.8 times too high for five of nine films with much La or Zr, and only 0.4 to 0.6 of the four highest measured constants, those of Nb₂O₅, SrTa₂O₆, LaLuO₃ and a bismuth borate.", "electronic_dielectric_constant": 3.98, "static_dielectric_constant": 17.9, "mean_born_charges_e": {"Bi": 4.11, "O": -2.43, "Si": 4.02, "Ta": 6.16}}, "run_times": ["r²SCAN+rVV10 relaxation, perturbation theory with a field and Allen–Feldman sums in our DFT code (101 atoms): 653 s on 16 vCPUs (AMD EPYC)."]}